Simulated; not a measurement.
{"film": "hydrogenated amorphous silicon, with 10% H", "guest": "V", "method": "Plane-wave PAW DFT in our DFT code, at Γ, in fixed periodic cells with one added atom of the guest. Many starts were proposed by a learned potential, and r²SCAN found every structure here, with a cutoff of 330 eV, coarse grids and a held total spin. Energies are single points at those structures, with a free spin and the program's search for lower electronic states, in r²SCAN, r²SCAN+rVV10 and PBEsol at 570 eV, and in HSE06 and DD-PBE0 at 510 eV. (The cutoffs are smooth, and the program's warnings quote their upper ends, 10% higher.) Another method may prefer another site, spin or path than r²SCAN's. DD-PBE0 is PBE0 with 1/ε∞ of exact exchange, here 0.09. A full shell with a wide gap was tested for a magnetic state only in r²SCAN. There is no spin–orbit coupling, and no thermal or zero-point term. A cell's highest filled and lowest empty Kohn–Sham levels are given where they lie at the guest, shifted for its images, which can put them outside the gap.", "cells": "The film is modelled by 6 periodic cells, with no surface, which were chosen from 20 for a low energy, a wide gap and few dangling bonds. First learned NEP potentials quenched them from the melt at a median rate of about 20 K/ps and a chosen density, with springs against gas molecules, and the learned PET-MAD-S 1.6 annealed those. r²SCAN, in an earlier build of our DFT code, then aged each by keeping whichever of over 100 local disturbances lowered it, and r²SCAN+rVV10 relaxed it to zero stress. This record uses 3 of them.", "check_against_measurements": "We found no measured energy of solution or charge level to check these against. Ten ions' bonds in silica, two silicate glasses and As₂Se₃ were a mean of 3.7% from those in X-ray absorption, and mostly too long, which missed our mark of 3%. The measured ions have compensating charges nearby, which these lack, and six are in a glass of another composition.", "known_errors": "Cells scatter by a median 0.14 eV, and in 10 trials another seed's first search moved the stablest energy by a mean of 0.15 eV (each about 6% of a typical one), and at worst by 0.65 eV. In cells four times as large, 9 energies at charge +1 moved by a mean of 0.02 eV (about 1%), 16 at +2 by 0.10 eV (2%), and 10 at higher charges by 0.25 eV (5%), and at worst by 0.53 eV. About a tenth of charged sites have a potential that is centred away from the guest, and can be further off. VASP's r²SCAN, at the same structures, differed from 21 energies of solution by a mean of 0.04 eV (1.5%). A search twice as hard found a site over 0.1 eV lower for 16 of 81 charges, and ended that much higher for 3. Real films have rarer and deeper sites, and other defects, than a few small cells do, and their density may differ.", "film_alone": {"atoms_in_a_cell": {"H": 12, "Si": 108}, "density_g_per_cm3": 2.16, "r²SCAN_permittivity_at_Γ_as_a_median_of_three_cells": {"static": 11.52, "optical": 11.04}, "gap_at_Γ_eV": {"r²SCAN": 1.27, "r²SCAN+rVV10": 1.26, "PBEsol": 1.04, "HSE06": 1.65, "DD-PBE0": 1.51}}, "definitions": "An energy of solution is that of moving one atom from its own crystal (bcc V, relaxed in each semilocal method on a dense mesh), or from the vacuum, to the lowest site found in a cell. Any electrons go to or from the middle of that method's gap. A real contact sets another Fermi level, and each eV higher adds the charge × 1 eV, so a negative energy needn't mean that the metal dissolves. A charge is the whole cell's, and needn't be the guest's oxidation state. Its images are corrected by Kumagai and Oba's scheme. Charges from 0 to +5 were tried. A learned potential relaxed over 100 starts in a cell, in its voids and its bonds, and at each charge r²SCAN relaxed the lowest few and some others. The guest replaces no atom, so a slow reaction with the film could end lower. A charge has values only if r²SCAN leaves no loose electron, hole or spin in the film in at least half of the cells, though the film's own bonds may take up or give a pair of electrons. A level under 0 or over the gap lies in a band. Two of the film's atoms count as bonded up to 0.33 Å over their covalent radii's sum, unless both are Si, Ge, B or P and they share two or more N, O or C neighbours. A bond is listed as broken or made only if their distance also changes by over 0.5 Å, and a metal's contacts with metals, Si or Ge aren't listed.", "stablest_charge_at_mid-gap": {"r²SCAN": "0", "r²SCAN+rVV10": "0", "PBEsol": "0", "HSE06": "0", "DD-PBE0": "0"}, "its_mean_energy_of_solution_eV": {"from_its_crystal": {"r²SCAN": 0.11, "r²SCAN+rVV10": 0.07, "PBEsol": 0.35}, "from_the_free_atom": {"r²SCAN": -4.54, "r²SCAN+rVV10": -4.85, "PBEsol": -5.63, "HSE06": -3.78, "DD-PBE0": -4.49}}, "references'_moments_μB": {"the_free_atom": 5.0}, "mean_charge_levels_over_the_valence_edge_eV": {"r²SCAN": {"+2/+1": 0.08, "+1/0": 0.44}, "r²SCAN+rVV10": {"+2/+1": 0.08, "+1/0": 0.43}, "PBEsol": {"+2/+1": -0.08, "+1/0": 0.2}, "HSE06": {"+2/+1": 0.29, "+1/0": 0.68}, "DD-PBE0": {"+2/+1": 0.17, "+1/0": 0.52}}, "methods_agree_on": {"the_stablest_charge": true, "the_sign_from_its_crystal": true, "the_sign_from_the_free_atom": true}, "by_charge": {"0": {"mean_from_its_crystal_eV": {"r²SCAN": 0.11, "r²SCAN+rVV10": 0.07, "PBEsol": 0.35}, "mean_from_the_free_atom_eV": {"r²SCAN": -4.54, "r²SCAN+rVV10": -4.85, "PBEsol": -5.63, "HSE06": -3.78, "DD-PBE0": -4.49}, "r²SCAN_lowest_sites": {"cell 1": {"from_its_crystal_eV": -0.2, "film's_bonds_changed": {"broken": {"Si–Si": 1}}, "neighbours_Å": "Si 2.51, Si 2.52, Si 2.53, Si 2.62, Si 2.72, Si 2.72, Si 2.76, Si 2.85", "cell's_moment_μB": 3.0, "guest's_Hirshfeld_moment_μB": 2.16, "highest_filled_level": {"over_the_film's_valence_edge_eV": 0.28, "share_on_the_guest": 0.32}, "atoms_within_3.6_Å_of_the_guest_xyz": "Si 1.90 -1.48 -0.69; Si 0.96 2.03 -1.15; Si -2.15 -1.27 0.40; Si 0.29 0.93 2.44; Si -0.16 2.59 0.80; Si -0.20 -1.49 2.27; Si -0.57 0.15 -2.70; Si -1.35 -1.82 -1.72; Si 0.45 -3.25 -1.19; Si -2.34 2.71 -0.07"}, "cell 2": {"from_its_crystal_eV": 0.47, "film's_bonds_changed": "none", "neighbours_Å": "H 1.70, H 1.71, H 1.95, Si 2.40, Si 2.53, Si 2.77, Si 2.81, Si 3.09", "cell's_moment_μB": 1.0, "guest's_Hirshfeld_moment_μB": 0.95, "atoms_within_3.6_Å_of_the_guest_xyz": "H 0.76 -1.39 -0.61; H 0.67 0.08 1.58; H -1.21 -1.17 0.99; Si 0.87 0.12 -2.24; Si 0.21 1.70 1.80; Si 1.85 1.66 -0.50; Si 1.54 -1.84 1.00; Si -1.44 2.35 0.34; Si -1.56 -0.40 -2.31; H -1.38 -2.72 -0.08; Si -2.90 0.79 -0.74; Si -1.81 -1.19 2.42; H 0.84 -3.17 0.98; H 1.24 2.77 1.89"}, "cell 3": {"from_its_crystal_eV": 0.07, "film's_bonds_changed": {"broken": {"Si–Si": 2}, "made": {"Si–Si": 1}}, "neighbours_Å": "H 2.00, Si 2.42, Si 2.65, Si 2.67, Si 2.73, Si 3.11", "cell's_moment_μB": 3.0, "guest's_Hirshfeld_moment_μB": 2.43, "highest_filled_level": {"over_the_film's_valence_edge_eV": 0.31, "share_on_the_guest": 0.34}, "atoms_within_3.6_Å_of_the_guest_xyz": "H -1.94 -0.32 0.40; Si 1.15 -2.05 -0.56; Si -2.19 0.16 -1.09; Si 0.61 2.57 -0.13; Si 0.03 1.58 2.16; Si 1.11 -0.47 -2.45; Si 0.51 1.87 -2.43; Si 2.99 -1.24 0.76; Si -0.45 -0.48 3.41; H -0.51 3.55 0.06"}}}, "+1": {"mean_from_its_crystal_eV": {"r²SCAN": 0.31, "r²SCAN+rVV10": 0.27, "PBEsol": 0.67}, "mean_from_the_free_atom_eV": {"r²SCAN": -4.34, "r²SCAN+rVV10": -4.64, "PBEsol": -5.31, "HSE06": -3.64, "DD-PBE0": -4.26}, "r²SCAN_lowest_sites": {"cell 1": {"from_its_crystal_eV": 0.04, "charge_correction_in_that_eV": 0.14, "film's_bonds_changed": {"broken": {"Si–Si": 1}}, "neighbours_Å": "Si 2.40, Si 2.57, Si 2.60, Si 2.64, Si 2.67, Si 2.75, Si 2.85, Si 2.91, Si 3.05", "cell's_moment_μB": 2.0, "guest's_Hirshfeld_moment_μB": 1.76, "atoms_within_3.6_Å_of_the_guest_xyz": "Si 1.96 -1.16 -0.77; Si -2.36 -0.93 0.41; Si 0.76 2.19 -1.16; Si -0.35 -1.29 2.28; Si 0.09 1.15 2.41; Si -1.57 -1.47 -1.71; Si -0.70 0.46 -2.73; Si -0.40 2.78 0.77; Si 0.22 -2.84 -1.09"}, "cell 2": {"from_its_crystal_eV": 0.54, "charge_correction_in_that_eV": 0.16, "film's_bonds_changed": "none", "neighbours_Å": "H 1.79, H 1.95, H 1.95, Si 2.45, Si 2.57, Si 2.63, Si 2.73, Si 2.87", "cell's_moment_μB": 2.0, "guest's_Hirshfeld_moment_μB": 1.72, "highest_filled_level": {"over_the_film's_valence_edge_eV": 0.21, "share_on_the_guest": 0.27}, "atoms_within_3.6_Å_of_the_guest_xyz": "H 0.67 0.21 1.65; H 1.25 -1.46 0.29; H -1.05 -1.28 1.05; Si 1.02 0.04 -2.23; Si 2.00 1.54 -0.46; Si 0.33 1.70 1.94; Si -1.27 2.28 0.38; Si -1.40 -0.55 -2.28; Si -2.71 0.64 -0.70; H -1.12 -2.83 -0.06; Si -1.66 -1.31 2.47; Si 2.03 -2.38 1.25"}, "cell 3": {"from_its_crystal_eV": 0.35, "charge_correction_in_that_eV": 0.14, "film's_bonds_changed": {"broken": {"Si–Si": 5}, "made": {"Si–Si": 4}}, "neighbours_Å": "H 1.87, Si 2.38, Si 2.43, Si 2.58, Si 2.76, Si 2.87, Si 3.05", "cell's_moment_μB": 2.0, "guest's_Hirshfeld_moment_μB": 2.25, "atoms_within_3.6_Å_of_the_guest_xyz": "H -1.86 -0.11 0.00; Si 0.93 -1.99 -0.90; Si 2.14 -0.74 0.87; Si -0.05 1.81 1.85; Si 0.46 2.69 -0.44; Si 0.98 -0.31 -2.68; Si -0.62 -0.35 2.97; Si -2.89 0.10 -1.14; Si 0.38 2.03 -2.77"}}}, "+2": {"mean_from_its_crystal_eV": {"r²SCAN": 0.86, "r²SCAN+rVV10": 0.82, "PBEsol": 1.27}, "mean_from_the_free_atom_eV": {"r²SCAN": -3.79, "r²SCAN+rVV10": -4.09, "PBEsol": -4.71, "HSE06": -3.1, "DD-PBE0": -3.68}, "r²SCAN_lowest_sites": {"cell 1": {"from_its_crystal_eV": 0.77, "charge_correction_in_that_eV": 0.45, "film's_bonds_changed": {"broken": {"Si–Si": 1}}, "neighbours_Å": "Si 2.41, Si 2.57, Si 2.59, Si 2.60, Si 2.61, Si 2.72, Si 2.86, Si 2.96, Si 3.10", "cell's_moment_μB": 1.0, "guest's_Hirshfeld_moment_μB": 1.55, "atoms_within_3.6_Å_of_the_guest_xyz": "Si 1.92 -1.18 -0.86; Si -2.39 -0.90 0.35; Si 0.70 2.15 -1.27; Si -0.39 -1.31 2.21; Si 0.04 1.14 2.35; Si -1.53 -1.42 -1.74; Si -0.46 2.74 0.67; Si -0.69 0.51 -2.83; Si 0.20 -2.86 -1.18"}, "cell 2": {"from_its_crystal_eV": 0.82, "charge_correction_in_that_eV": 0.55, "film's_bonds_changed": "none", "neighbours_Å": "H 1.82, H 1.90, H 1.93, Si 2.59, Si 2.66, Si 2.73, Si 2.78, Si 2.82", "cell's_moment_μB": 3.0, "guest's_Hirshfeld_moment_μB": 2.38, "lowest_empty_level": {"over_the_film's_valence_edge_eV": 0.56, "share_on_the_guest": 0.24}, "atoms_within_3.6_Å_of_the_guest_xyz": "H 0.85 0.38 1.56; H -0.99 -1.25 1.04; H 1.31 -1.40 0.25; Si 1.10 0.15 -2.34; Si -1.19 2.36 0.33; Si 0.37 1.82 1.94; Si -1.30 -0.48 -2.36; Si 2.21 1.56 -0.67; Si -2.63 0.71 -0.75; H -1.05 -2.76 -0.12; Si -1.62 -1.28 2.45; Si 2.09 -2.34 1.19"}, "cell 3": {"from_its_crystal_eV": 1.0, "charge_correction_in_that_eV": 0.51, "film's_bonds_changed": {"broken": {"Si–Si": 4}, "made": {"Si–Si": 4}}, "neighbours_Å": "H 1.88, Si 2.42, Si 2.58, Si 2.75, Si 2.76, Si 2.91, Si 3.00", "cell's_moment_μB": 3.0, "guest's_Hirshfeld_moment_μB": 2.6, "atoms_within_3.6_Å_of_the_guest_xyz": "H -1.87 -0.16 -0.12; Si 0.86 -2.04 -0.98; Si -0.08 1.82 1.83; Si 0.42 2.67 -0.48; Si 2.47 -1.11 0.51; Si 0.91 -0.33 -2.74; Si -0.64 -0.37 2.91; Si -2.99 0.07 -1.18; Si 0.33 2.02 -2.81"}}}}, "charges_with_no_value": {"+3": "In r²SCAN a hole lies in the film, or in a new bond between its anions, in most or all of the cells.", "+4": "In r²SCAN a hole lies in the film, or in a new bond between its anions, in most or all of the cells.", "+5": "In r²SCAN a hole lies in the film, or in a new bond between its anions, in most or all of the cells."}, "doubts": ["Some of these results are doubtful; see the notes after them."], "notes_on_the_results": {"doubts": ["No lower charge than the stablest was tried.", "At charge 0 in cell 3, a site that was lower only by the film's own settling was passed over.", "At charge 0 in cell 3, the film ends 0.25 eV lower in r²SCAN once the guest is taken out again, and that gain isn't counted.", "At charge 0, the cells' sites rank quite differently in PBEsol than in r²SCAN, so the mean there is probably too high, and its levels unsure.", "At charge +1 in cell 3, the film ends 1.07 eV lower in r²SCAN once the guest is taken out again, and that gain isn't counted.", "At charge +1, the cells' sites rank quite differently in PBEsol than in r²SCAN, so the mean there is probably too high, and its levels unsure.", "At charge +2 in cell 1, the program questions the state or energy in HSE06 (gap_may_close).", "At charge +2 in cell 3, the film ends 1.07 eV lower in r²SCAN once the guest is taken out again, and that gain isn't counted.", "At charge +2, the cells' sites rank quite differently in PBEsol than in r²SCAN, so the mean there is probably too high, and its levels unsure."]}, "run_times": ["the guest's starting places, by geometry alone, 3 runs: 11 to 13 s each on 4 vCPUs (AMD EPYC 9755).", "relaxations with a learned potential, and not DFT, 36 runs (121 atoms): 3 to 29 s each on one shared H100.", "relaxations at each charge, in r²SCAN at the searches' cutoff, in our DFT code, 3 runs (121 atoms): 300 to 428 s each on one H100.", "single points in r²SCAN, then r²SCAN+rVV10, then PBEsol, with the search for lower states, in our DFT code, 12 runs (120 to 121 atoms): 88 to 667 s each on 8 vCPUs (AMD EPYC, AMD EPYC 9755).", "single points in HSE06, then DD-PBE0, with the search for lower states, in our DFT code, 3 runs (120 atoms): 24 to 35 s each on one H200.", "relaxations of the film with the guest taken out, in r²SCAN at the searches' cutoff, in our DFT code, 7 runs (120 atoms): 738 to 2,176 s each on 4 vCPUs (AMD EPYC 9755).", "single points in HSE06, then DD-PBE0, with the search for lower states, in our DFT code, 9 runs (121 atoms): 29 to 42 s each on one H100.", "relaxations at each charge, in r²SCAN at the searches' cutoff, in our DFT code (121 atoms): 7,156 s on 4 vCPUs (AMD EPYC 9755).", "single points in r²SCAN, with the search for lower states, in our DFT code, 5 runs (120 atoms): 69 to 238 s each on 8 vCPUs (AMD EPYC 9755).", "the free atom in r²SCAN, in our DFT code (1 atoms): 92 s on 8 vCPUs (AMD EPYC).", "the free atom in r²SCAN+rVV10, in our DFT code (1 atoms): 97 s on 8 vCPUs (AMD EPYC).", "the free atom in PBEsol, in our DFT code (1 atoms): 85 s on 8 vCPUs (AMD EPYC).", "the free atom in HSE06, in our DFT code (1 atoms): 114 s on 8 vCPUs (AMD EPYC).", "the free atom in DD-PBE0, in our DFT code (1 atoms): 136 s on 8 vCPUs (AMD EPYC 9755).", "the guest's own crystal, relaxed in r²SCAN, in our DFT code (1 atoms): 15 s on 8 vCPUs (AMD EPYC).", "the guest's own crystal, relaxed in r²SCAN+rVV10, in our DFT code (1 atoms): 14 s on 8 vCPUs (AMD EPYC).", "the guest's own crystal, relaxed in PBEsol, in our DFT code (1 atoms): 9 s on 8 vCPUs (AMD EPYC)."]}